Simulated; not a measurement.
{"formula": "PbV(PO4)2", "space_group": "C2/m", "property": "magnetic ground state among collinear orders", "method": {"name": "r²SCAN+U (U = 1 eV on V)", "program": "dft", "known_error": "On oxides and halides with a U in our tests, it told rightly whether a magnet has a net moment or is an antiferromagnet in 158 of 184, missed measured ordered moments by 0.3 μB on average, and gave an order to 10 of 11 that really have none. Its competing phases and elements may have used any of our builds. Put on one zero, their energies agreed within 0.13 meV per atom in nine of ten, but about one magnetic run in fifty ended in another state."}, "notes": ["The moments are spins alone, and a site's is that within a sphere whose radius is about 0.4 of its atom's shortest bond.", "The values with spin–orbit coupling rest on a further run, with no atom moved and the spins started along c. All the others leave it out.", "A U can give moments to a compound with one d electron that really has none, as it does the metal SrVO₃, and VO₂, whose ions really pair."], "caution": "Some of these results are doubtful; see the notes after them.", "values": {"magnetic_order": "antiferromagnetic", "kind_of_order_is_decided_in_this_method": true, "net_moment_μB_per_formula_unit": 0.0, "site_moments_μB": {"V": [0.8, -0.8]}, "with_spin_orbit": {"sizes_of_spin_moments_μB": {"V": 0.8}}, "without_it_on_the_same_k_points": {"sizes_of_spin_moments_μB": {"V": 0.8}}, "list_of_orders": [{"order": "the ground state's order (spins opposed in half of the V–V pairs at 4.78 Å and all at 7.43 Å)", "energy_meV_per_magnetic_atom": -3.2}, {"order": "spins opposed in half of the V–V pairs at 4.78 Å and none at 7.43 Å", "energy_meV_per_magnetic_atom": -2.6}, {"order": "spins opposed in none of the V–V pairs at 4.78 Å and all at 7.43 Å", "energy_meV_per_magnetic_atom": -0.6}, {"order": "spins opposed in all of the V–V pairs at 4.78 Å and all at 7.43 Å", "energy_meV_per_magnetic_atom": -0.1}, {"order": "parallel spins", "energy_meV_per_magnetic_atom": 0}]}, "structure": {"cell": {"a": 8.01, "b": 5.207, "c": 7.432, "beta": 94.33}, "sites": [["Pb", "2a", 0, 0, 0], ["V", "2c", 0, 0, 0.5], ["P", "4i", 0.3671, 0, 0.7145], ["O", "4i", 0.2257, 0, 0.5601], ["O", "4i", 0.3061, 0, 0.9017], ["O", "8j", 0.0265, 0.2564, 0.3102]], "relaxed_in": "r²SCAN+U (U = 1 eV on V)", "starting_structure": "a calculated one from the Open Quantum Materials Database"}, "ground_state": {"method": "r²SCAN+U", "program": "dft", "energy_above_hull_meV_per_atom": 0}, "notes_on_the_results": {"notes": ["By their coarse meshes of k-points, the list's energies can be several meV off.", "Spins are opposed in half of the V–V pairs at 4.78 Å and in all at 5.21 Å. The spins form alternating (1 1 −1) layers, 3.8 Å apart.", "This is the lowest state found from seven collinear starts. The list's distances and energies, per V, are from rougher runs with fewer k-points, on the structure relaxed from parallel spins. With the two compared states relaxed and with the full k-points, this state lies 3.2 meV per V below parallel spins. The list leaves out further states, from +0.7 up.", "The electrons with a U may settle in several states, and this is the lowest that a search found in this cell."]}}